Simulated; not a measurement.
{"title": "The resistivity that dilute Pt adds to VSi2", "method": "Plane-wave PAW DFT in our DFT code, at 570 eV with a Fermi–Dirac smearing of 0.1 eV. In a small cell of 72 sites, r²SCAN relaxed each defect from one or more shaken starts with no symmetry, and the lowest end was searched for lower electronic and magnetic states in each functional but LAK, which is run without spin, and only where r²SCAN finds no moment. A moment that gains under 0.01 eV is dropped. That form, and up to two within 0.2 eV of it, were then relaxed with their symmetry held in a large cell of 243 sites at the crystal's own lattice, which chose between them. The resistivity is that of a lone defect in the infinite metal, to all orders in the large cell's self-consistent potential (on 4×4×4 k-points), and is averaged over its equivalent sites and orientations. One at.% is one defect for each 100 of the crystal's atoms. PBEsol, RPBE and LAK take the same structure, scaled to their own volume of the crystal. It's the cold, dilute limit, with no phonons, clusters or Kondo effect, and with no spin–orbit coupling unless that is named.", "our tests": "In our r²SCAN tests on about ten symmetric defects in six good metals, a denser mesh or a smearing of 0.04 eV changed the resistivity by at most 2%, and a cell of half the size by at most 4% (or 5% for one very weak scatterer). On 28 impurities' places, about twice as many fresh starts of the same kinds found nothing lower by more than about 0.01 eV, but other kinds of start often did. The functionals' spread is no bound on the error. Where H, B, C, N, O, F, P, S, Cl or Ar stands for a host atom, it was also searched from farther off that site. That found a lower form or pair at about one site in five, as their records say. Other guests had that search only in a few roomy hosts. About 600 of the searched sites also had a wider search in VASP, which led to a still lower form or pair at about 4% of them, so some of the rest probably have one too.", "lab check": "This method passed its lab check on elemental metals. The main method differed from the measured residual resistivities of 67 solutes and vacancies, in 12 elemental metals, by 30% on average, where our limit for passing is 35%. The 6 vacancies were off by a factor of 1.6 on average (5 too high), and the 12 solutes in cobalt by a factor of 1.6 on average (11 too low). The worst was a magnetic solute, too low by a factor of 4.9 in r²SCAN, but within a quarter in three other functionals. The main method differed from 6 less certain values, among them Ru's only two, by a factor of 2.3 on average. We found no measurement for Rh, Ir or a compound.", "host": {"formula": "VSi2", "structure": "C40", "space group": "P6_222 (180)", "a, b and c in r²SCAN, Å": [4.529, 4.529, 6.33]}, "defects": [{"defect": "Pt on the V site", "the added resistivity in the dilute limit, in µΩ·cm per at.%, as a mean over directions": {"r²SCAN": 71.9, "PBEsol": 67.3, "RPBE": 70.0, "LAK": 74.9}, "the methods' range, as % of their mean": 11, "that resistivity along each axis, in r²SCAN": {"a": 87.3, "c": 41.2}, "that resistivity from the small cell, in r²SCAN": {"relaxed": 71.8, "with the host's atoms left on their sites": 74.3, "relaxed, with spin–orbit coupling": 71.9}, "the relaxed defect, in r²SCAN": {"nearest atoms' distances from it, Å (and those of their sites in the perfect crystal)": ["4 Si at 2.57 (2.49)", "4 Si at 2.69 (2.60)", "2 Si at 2.76 (2.64)", "4 V at 3.09 (3.10)"], "largest move of a host atom, Å": 0.11, "swelling of the crystal at a fixed number of sites, Å³, from the stress": 3.2, "Bader charge, e": -1.3, "host atoms' median Bader charges, e": {"V": 0.88, "Si": -0.44}}, "search": {"starts": 1}, "doubts": ["Some of these results are doubtful; see the notes after them."], "notes_on_the_results": {"doubts": ["Defects add very much in this crystal, as they do in semimetals. The value is only the slope at vanishing concentration, with the pure, cold crystal's Fermi level. A whole at.% would shift and blur the bands, and may add far less, as it may at room temperature."]}}, {"defect": "Pt on the Si site", "the added resistivity in the dilute limit, in µΩ·cm per at.%, as a mean over directions": {"r²SCAN": 69.6, "PBEsol": 63.4, "RPBE": 65.2, "LAK": 76.5}, "the methods' range, as % of their mean": 19, "that resistivity along each axis, in r²SCAN": {"a": 81.1, "c": 46.6}, "that resistivity from the small cell, in r²SCAN": {"relaxed": 68.3, "with the host's atoms left on their sites": 67.0, "relaxed, with spin–orbit coupling": 68.5}, "the relaxed defect, in r²SCAN": {"nearest atoms' distances from it, Å (and those of their sites in the perfect crystal)": ["2 Si at 2.46 (2.48)", "1 Si at 2.54 (2.59)", "2 Si at 2.56 (2.63)", "2 V at 2.60 (2.48)", "2 V at 2.69 (2.62)", "1 V at 2.71 (2.61)"], "largest move of a host atom, Å": 0.13, "swelling of the crystal at a fixed number of sites, Å³, from the stress": 6.5, "Bader charge, e": -1.53, "host atoms' median Bader charges, e": {"V": 0.88, "Si": -0.44}}, "search": {"starts": 1}, "doubts": ["Some of these results are doubtful; see the notes after them."], "notes_on_the_results": {"doubts": ["Defects add very much in this crystal, as they do in semimetals. The value is only the slope at vanishing concentration, with the pure, cold crystal's Fermi level. A whole at.% would shift and blur the bands, and may add far less, as it may at room temperature."]}}], "where it sits": {"about": "Each place's energy over the lowest one's, in eV, with any host atom that it replaces returned to the crystal. Vibrations are left out, and this doesn't say how much dissolves. The energies depend on the host's chemical potentials, and are given at the two outer bounds, where one of its own point defects costs nothing. A compound that forms a second phase first can stop an eV or more short of either. A functional is left out if those defects lack it, or if in it they would form by themselves. A place that is lowest at both bounds is lowest at any composition, and otherwise these don't settle it.", "at the bound that is rich in V": {"on the V site": {"r²SCAN": 1.23, "PBEsol": 1.32, "RPBE": 1.3}, "on the Si site": {"r²SCAN": 0.0, "PBEsol": 0.0, "RPBE": 0.0}}, "at the bound that is rich in Si": {"on the V site": {"r²SCAN": 0.0, "PBEsol": 0.0, "RPBE": 0.0}, "on the Si site": {"r²SCAN": 4.03, "PBEsol": 3.99, "RPBE": 3.56}}, "halfway between those": {"on the V site": {"r²SCAN": 0.0, "PBEsol": 0.0, "RPBE": 0.0}, "on the Si site": {"r²SCAN": 1.4, "PBEsol": 1.34, "RPBE": 1.13}}}, "series": ["The resistivity of Pt in place of an atom in conductors for wiring (those whose own defects typically add over 60 µΩ·cm per at.%)", "The resistivity of foreign atoms on the V site of VSi2", "The resistivity of foreign atoms on the Si site of VSi2"], "structures, in r²SCAN": {"crystal": {"primitive vectors, Å": [[4.5288, 0.0, 0.0], [-2.2644, 3.9221, 0.0], [0.0, 0.0, 6.3297]], "atoms, Å": ["V -1.1322 1.961 1.0549", "V 1.1322 1.961 5.2747", "V 2.2644 0 3.1648", "Si 2.2644 2.6445 3.1648", "Si -1.158 3.2833 5.2747", "Si 1.158 3.2833 1.0549", "Si 0 1.2775 3.1648", "Si 3.4224 0.6388 5.2747", "Si 1.1064 0.6388 1.0549"], "supercell, in primitive vectors": [[3, 0, 0], [0, 3, 0], [0, 0, 3]]}, "Pt on the V site": {"place in the crystal, Å": [-1.132, 1.961, 1.055], "nearest atoms, from there": ["Pt 0 0 0", "Si 1.152 -0.704 2.187", "Si -0.034 1.35 -2.187", "Si -1.152 0.704 2.187", "Si 0.034 -1.35 -2.187", "Si 2.332 -1.35 -0.016", "Si -0.003 2.695 0.016", "Si -2.332 1.35 -0.016", "Si 0.003 -2.695 0.016", "Si 2.387 1.378 0", "Si -2.387 -1.378 0", "V 2.262 -0.009 -2.104", "V 1.123 1.963 2.104", "V -1.123 -1.963 2.104", "V -2.262 0.009 -2.104", "Si -1.136 3.24 2.116", "Si 2.238 -2.604 -2.116", "Si -2.238 2.604 -2.116", "Si 1.136 -3.24 2.116", "Si 3.389 0.676 2.118", "Si 2.28 2.597 -2.118", "Si -3.389 -0.676 2.118", "Si -2.28 -2.597 -2.118", "V 3.382 -1.947 2.104", "V 0.005 3.903 -2.104", "V -3.382 1.947 2.104", "V -0.005 -3.903 -2.104"]}, "Pt on the Si site": {"place in the crystal, Å": [2.264, 2.645, 3.165], "nearest atoms, from there": ["Pt 0 -0.034 0", "Si -1.107 0.631 -2.096", "Si 1.107 0.631 2.096", "Si 0 2.505 0", "Si -2.201 -1.336 -0.001", "Si 2.201 -1.336 0.001", "V -1.182 -0.696 2.224", "V 1.182 -0.696 -2.224", "V -2.322 1.332 0.024", "V 2.322 1.332 -0.024", "V 0 -2.748 0", "Si -1.111 1.918 2.116", "Si 1.111 1.918 -2.116", "Si 1.137 -2.001 2.111", "Si -1.137 -2.001 -2.111", "V -1.13 3.244 -2.105", "V 1.13 3.244 2.105", "V -3.402 -0.691 -2.115", "V 3.402 -0.691 2.115", "Si -1.167 -3.282 2.126", "Si 1.167 -3.282 -2.126", "Si -3.433 0.639 2.124", "Si 3.433 0.639 -2.124", "V -1.121 -0.684 -4.222", "V 1.121 -0.684 4.222", "Si -1.101 0.659 4.244", "Si 1.101 0.659 -4.244"]}}, "run_times": ["r²SCAN relaxation of the perfect crystal in our DFT code (9 atoms): 11 s on 8 vCPUs (AMD EPYC).", "r²SCAN relaxations from several starts, without symmetry, in our DFT code, 2 runs (72 atoms): 691 to 708 s each on 16 vCPUs (AMD EPYC 9755, Intel Xeon).", "r²SCAN search for lower electronic states in our DFT code, 2 runs (72 atoms): 275 to 567 s each on 16 vCPUs (AMD EPYC, Intel Xeon 6975P-C).", "PBEsol stresses of the perfect crystal, for its volume, in our DFT code (9 atoms): 23 s on 8 vCPUs (AMD EPYC).", "PBEsol search for lower electronic states in our DFT code, 2 runs (72 atoms): 119 to 333 s each on 16 vCPUs (AMD EPYC, AMD EPYC 9755).", "RPBE stresses of the perfect crystal, for its volume, in our DFT code (9 atoms): 23 s on 8 vCPUs (AMD EPYC).", "RPBE search for lower electronic states in our DFT code, 2 runs (72 atoms): 264 to 546 s each on 16 vCPUs (Intel Xeon).", "r²SCAN relaxation in our DFT code, 2 runs (243 atoms): 614 to 966 s each on 16 vCPUs (AMD EPYC, Intel Xeon Platinum 8259CL).", "r²SCAN residual resistivity in our DFT code, 5 runs (72 to 243 atoms): 103 to 1,969 s each on 16 vCPUs (AMD EPYC 9755, AMD EPYC 9R45, Intel Xeon 6975P-C, Intel Xeon Platinum 8488C).", "PBEsol residual resistivity in our DFT code (243 atoms): 1,295 s on 16 vCPUs (AMD EPYC 9755).", "RPBE residual resistivity in our DFT code, in which at least one calculation stopped for want of memory, 2 runs: 197 to 923 s each on 16 vCPUs (AMD EPYC 9755, Intel Xeon 6975P-C).", "RPBE residual resistivity in our DFT code, 2 runs (243 atoms): 41 to 46 s each on one H100.", "LAK stresses of the perfect crystal, for its volume, in our DFT code (9 atoms): 27 s on 8 vCPUs (AMD EPYC).", "LAK residual resistivity in our DFT code, in which at least one calculation stopped for want of memory, 2 runs: 76 to 219 s each on 16 vCPUs (AMD EPYC, Intel Xeon 6975P-C).", "LAK residual resistivity in our DFT code, 2 runs (243 atoms): 51 to 53 s each on one H100.", "r²SCAN+SOC residual resistivity in our DFT code, 2 runs (72 atoms): 895 to 2,254 s each on 16 vCPUs (Intel Xeon, Intel Xeon 6975P-C).", "r²SCAN single point on the perfect supercell in our DFT code, 2 runs (72 to 243 atoms): 14 to 76 s each on 16 vCPUs (AMD EPYC).", "PBEsol single point on the perfect supercell in our DFT code (243 atoms): 58 s on 16 vCPUs (AMD EPYC).", "RPBE single point on the perfect supercell in our DFT code (243 atoms): 62 s on 16 vCPUs (AMD EPYC).", "r²SCAN stresses of the perfect crystal, for its volume, in our DFT code (9 atoms): 35 s on 8 vCPUs (AMD EPYC).", "r²SCAN residual resistivity in our DFT code, in which at least one calculation stopped for want of memory: 287 s on 16 vCPUs (Intel Xeon).", "r²SCAN residual resistivity in our DFT code (243 atoms): 52 s on one H100.", "PBEsol residual resistivity in our DFT code, in which at least one calculation stopped for want of memory: 135 s on 16 vCPUs (Intel Xeon 6975P-C).", "PBEsol residual resistivity in our DFT code (243 atoms): 36 s on one H100."]}